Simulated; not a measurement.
{"material": "ZrOs on GaN(10-10)", "family": "contacts to nitride semiconductors", "design": {"semiconductor": "GaN", "face": "(10-10)", "contact": "ZrOs"}, "name": "ZrOs on GaN(10-10)", "semiconductor": "GaN", "semiconductor_face": "(10-10)", "contact": "ZrOs", "contact_structure": "relaxed from COD 1523503", "contact_space_group": "Pm-3m", "spin": "none, so any magnetic order is left out", "terminating_element": null, "segregated_element": null, "method": "Periodic cells of alternating semiconductor and contact, each with two interfaces and its own orientation of the contact, which takes the strain. The learned potential PET-MAD chose each cell's endings and arrangement. Our DFT code then relaxed all but the semiconductor's middle in r²SCAN (PAW, 480 eV). A barrier joins r²SCAN's Fermi level to the bulk's HSE06 band edges through the electrostatic potential in that middle, with spin–orbit coupling in the valence edge. It and the interface energy are means of the cell's two interfaces. The interface energy is against the bulk semiconductor and the strained contact, whose strain energy is the learned potential's, at the chemical potentials given, which are in the middle of any range that is left free, and against the pure element for any added atoms. That with no reservoir has each cell at the potentials that favour it least, of those that the two crystals allow. A relaxation has settled once its forces are under 0.12 eV/Å and the next step promises under 0.03 eV, or once they are under 0.35 eV/Å and two steps have gained under 0.03 eV.", "check_against_measurements": {"summary": "This method failed its comparison with measurements on such contacts. Against published electron barriers of 13 contacts on GaN and AlN, it was 1.16 eV off (root mean square), though studies of n-type and p-type layers differ by more than that among themselves. Within one study, the difference between two contacts was 1.00 eV off, which is worse than the 0.42 eV of predicting none. AlGaN₂, BN, most compounds and interface energies are unchecked. That comparison came before the search was made to favour stoichiometric faces, and a rerun of most of its cases was still worse than predicting none. The calculated gaps of GaN and AlN are 3.15 and 5.61 eV, against a measured 3.43 (Liu et al., MRS Proceedings) and 6.02 (Physical Review B 82, 075208, 2010). So these values are this method's, and aren't known to be a real contact's.", "properties": {}}, "notes": ["with one cell, the barrier is that of the arrangement found, and another search could give a different one", "every interface is clean and at 0 K; the search lets the outer 3 to 4 Å of each crystal mix, which for a reactive metal can take up most or all of the contact, as that may be only 11 Å thick", "the search is short and can miss the lowest arrangement, and the barriers have no image lowering or band bending", "the k-mesh is shifted to leave out the zone's centre, so states at a band's very edge aren't sampled; a negative barrier means that the Fermi level lies in the band, and its size is rough", "VASP supplied the band edges' small steps from the k-mesh to the true extrema, and the spin–orbit shift", "in choosing the cells, any more or less N than a stoichiometric face has was priced at whichever end of the semiconductor's range of chemical potentials favours it least"], "electron_barrier_eV": 0.8, "hole_barrier_eV": 2.35, "hse06_band_gap_eV": 3.15, "interface_energy_J_per_m2": 1.03, "interface_energy_with_no_reservoir_J_per_m2": 1.57, "values_are": "means over the cells", "cells_without_a_result": 0, "barrier_standard_error_eV": 0.27, "barrier_standard_error_is": "from the 0.27 eV by which such a contact's cells usually scatter", "chemical_potentials_against_the_elements_eV": {"Ga": -0.65, "N": -0.65, "Zr": -0.63, "Os": -0.63}, "cells": [{"contact_face": "(100)", "contact_strains_percent": [5.8, -2.6], "area_angstrom2": 66.2, "formula": "Ga64N64Os24Zr31", "electron_barrier_eV": 0.8, "hole_barrier_eV": 2.35, "interface_energy_J_per_m2": 1.03, "k_mesh": [4, 4, 1], "largest_force_eV_per_angstrom": 0.07, "relaxation_settled": true, "thickest_mixed_layer_angstrom": 1.2, "contact_atoms": 55, "contact_atoms_over_3.6_angstrom_from_the_semiconductors": 30, "structure_from_the_learned_potential": {"lattice_angstrom": [[6.377, 0.0, 0.0], [0.0, 10.388, 0.0], [-1.618, 1.636, 37.84]], "species": ["Zr", "Zr", "Zr", "Zr", "Zr", "Zr", "Os", "Os", "Os", "Os", "Os", "Os", "Zr", "Zr", "Zr", "Zr", "Zr", "Zr", "Ga", "Ga", "N", "N", "N", "N", "Ga", "Ga", "Zr", "Ga", "Ga", "Ga", "Ga", "N", "N", "N", "N", "N", "Ga", "N", "N", "N", "Ga", "Ga", "Ga", "Ga", "N", "Ga", "Ga", "Ga", "N", "N", "N", "N", "N", "N", "N", "Ga", "Ga", "Ga", "Ga", "Ga", "N", "Ga", "N", "Ga", "N", "Ga", "N", "Ga", "N", "Ga", "N", "Ga", "N", "Ga", "N", "Ga", "N", "Ga", "N", "Ga", "N", "Ga", "N", "Ga", "N", "Ga", "N", "Ga", "N", "Ga", "N", "Ga", "N", "Ga", "N", "Ga", "N", "Ga", "N", "Ga", "N", "Ga", "N", "Ga", "N", "Ga", "N", "Ga", "N", "Ga", "N", "Ga", "N", "Ga", "N", "Ga", "N", "Ga", "N", "Ga", "N", "Ga", "N", "Ga", "Ga", "N", "N", "Ga", "Ga", "N", "N", "N", "N", "Ga", "Ga", "Ga", "Ga", "N", "N", "N", "N", "Ga", "Ga", "Ga", "Ga", "N", "N", "Zr", "Zr", "Zr", "Zr", "Zr", "Zr", "Os", "Os", "Os", "Os", "Os", "Os", "Zr", "Zr", "Zr", "Zr", "Zr", "Zr", "Os", "Os", "Os", "Os", "Os", "Os", "Zr", "Zr", "Zr", "Zr", "Zr", "Zr", "Os", "Os", "Os", "Os", "Os", "Os"], "cartesian_positions_angstrom": [[3.21, 8.126, -17.251], [3.205, 4.643, -17.066], [3.208, 1.224, -17.08], [0.019, 1.25, -17.075], [0.015, 4.639, -17.041], [0.021, 8.129, -16.901], [1.594, 6.215, -15.527], [4.803, 6.222, -15.527], [1.57, 10.039, -15.531], [4.841, 10.034, -15.524], [1.633, 2.941, -15.418], [4.772, 2.94, -15.416], [3.19, 8.138, -14.47], [0.026, 1.477, -13.758], [3.196, 4.691, -13.671], [0.009, 4.56, -13.662], [3.208, 1.001, -13.602], [6.363, 9.238, -13.094], [4.999, 6.838, -12.906], [1.383, 6.842, -12.909], [1.622, 0.136, -12.119], [4.79, 5.045, -12.122], [1.596, 5.048, -12.122], [4.761, 0.136, -12.113], [4.728, 2.889, -11.911], [1.67, 2.892, -11.908], [3.177, 8.891, -11.615], [4.783, 5.144, -10.164], [1.594, 5.146, -10.164], [1.53, 0.082, -10.112], [4.843, 0.076, -10.109], [4.697, 8.462, -10.096], [1.675, 8.463, -10.095], [4.779, 3.19, -9.989], [1.601, 3.191, -9.988], [0.0, 5.846, -9.291], [6.375, 7.807, -9.3], [3.188, 5.802, -9.247], [3.187, 0.637, -9.225], [6.375, 0.659, -9.172], [0.001, 2.605, -9.125], [3.19, 2.577, -9.12], [3.188, 7.73, -9.059], [0.0, 5.21, -7.387], [6.376, 8.408, -7.407], [3.188, 10.378, -7.355], [3.189, 5.171, -7.357], [-0.0, 10.356, -7.327], [0.0, 3.252, -7.318], [3.189, 3.226, -7.309], [3.188, 8.426, -7.296], [4.784, 5.831, -6.462], [1.592, 5.83, -6.462], [4.783, 0.634, -6.445], [1.593, 0.634, -6.445], [1.574, 7.783, -6.427], [4.802, 7.783, -6.427], [4.789, 2.594, -6.408], [1.589, 2.594, -6.409], [4.782, -0.001, -4.59], [4.788, 8.432, -4.601], [4.784, 5.196, -4.598], [4.783, 3.241, -4.589], [1.596, -0.001, -4.589], [1.588, 8.432, -4.601], [1.593, 5.196, -4.598], [1.593, 3.241, -4.589], [3.188, 7.792, -3.682], [3.188, 5.836, -3.682], [3.188, 2.599, -3.682], [3.188, 0.642, -3.682], [6.377, 7.792, -3.682], [6.377, 5.836, -3.682], [6.377, 2.599, -3.682], [6.377, 0.642, -3.682], [6.377, 0.002, -1.841], [6.377, 8.433, -1.841], [6.377, 5.196, -1.841], [6.377, 3.239, -1.841], [3.188, 0.002, -1.841], [3.188, 8.433, -1.841], [3.188, 5.196, -1.841], [3.188, 3.239, -1.841], [4.783, 7.792, -0.92], [4.783, 5.836, -0.92], [4.783, 2.599, -0.92], [4.783, 0.642, -0.92], [1.594, 7.792, -0.92], [1.594, 5.836, -0.92], [1.594, 2.599, -0.92], [1.594, 0.642, -0.92], [1.594, 0.002, 0.92], [1.594, 8.433, 0.92], [1.594, 5.196, 0.92], [1.594, 3.239, 0.92], [4.783, 0.002, 0.92], [4.783, 8.433, 0.92], [4.783, 5.196, 0.92], [4.783, 3.239, 0.92], [6.377, 7.792, 1.841], [6.377, 5.836, 1.841], [6.377, 2.599, 1.841], [6.377, 0.642, 1.841], [3.188, 7.792, 1.841], [3.188, 5.836, 1.841], [3.188, 2.599, 1.841], [3.188, 0.642, 1.841], [3.188, 0.002, 3.682], [3.188, 8.433, 3.682], [3.188, 5.196, 3.682], [3.188, 3.239, 3.682], [6.377, 0.002, 3.682], [6.377, 8.433, 3.682], [6.377, 5.196, 3.682], [6.377, 3.239, 3.682], [1.594, 7.789, 4.564], [1.594, 5.853, 4.608], [1.594, 2.581, 4.567], [1.594, 0.618, 4.606], [4.783, 7.789, 4.564], [4.782, 5.853, 4.608], [4.783, 2.58, 4.567], [4.782, 0.618, 4.606], [4.782, 5.174, 6.421], [1.594, 5.174, 6.421], [4.782, 3.259, 6.402], [1.594, 3.259, 6.403], [1.595, 10.421, 6.462], [4.783, 10.421, 6.462], [4.783, 8.435, 6.55], [1.595, 8.435, 6.55], [3.188, 0.696, 7.277], [6.377, 0.696, 7.277], [0.001, 7.668, 7.254], [3.189, 7.668, 7.254], [3.188, 2.632, 7.283], [6.377, 2.632, 7.283], [6.376, 5.779, 7.361], [3.188, 5.779, 7.361], [3.19, 2.909, 9.214], [0.001, 2.909, 9.214], [3.196, 0.729, 9.265], [0.009, 0.729, 9.265], [0.005, 4.957, 9.271], [3.194, 4.957, 9.271], [-0.0, 8.007, 10.717], [3.188, 8.007, 10.716], [1.596, 2.871, 10.762], [4.785, 2.87, 10.763], [4.783, 9.581, 10.991], [1.594, 9.582, 10.991], [4.782, 6.451, 11.064], [1.593, 6.451, 11.062], [3.184, 1.121, 12.551], [6.371, 1.121, 12.551], [6.371, 4.557, 12.585], [3.184, 4.557, 12.585], [3.186, 8.04, 12.877], [6.373, 8.04, 12.877], [1.592, 2.834, 14.137], [4.78, 2.834, 14.143], [1.592, 9.807, 14.274], [4.78, 9.806, 14.282], [4.781, 6.274, 14.313], [1.592, 6.273, 14.307], [3.184, 4.539, 15.864], [3.185, 1.134, 15.852], [3.186, 8.036, 15.937], [6.37, 4.539, 15.865], [6.369, 1.134, 15.851], [6.368, 8.036, 15.937], [1.59, 2.838, 17.463], [1.59, 9.762, 17.482], [1.589, 6.3, 17.517], [4.778, 2.833, 17.479], [4.778, 9.762, 17.548], [4.778, 6.312, 17.534], [3.182, 4.554, 19.118], [3.194, 1.123, 19.106], [3.195, 8.028, 19.135], [6.369, 4.553, 19.118], [6.36, 1.123, 19.105], [6.357, 8.028, 19.136]]}, "structure_relaxed_in_r2scan": {"lattice_angstrom": [[6.377, 0.0, 0.0], [0.0, 10.388, 0.0], [-1.593, 1.695, 37.793]], "species": ["Zr", "Zr", "Zr", "Zr", "Zr", "Zr", "Os", "Os", "Os", "Os", "Os", "Os", "Zr", "Zr", "Zr", "Zr", "Zr", "Zr", "Ga", "Ga", "N", "N", "N", "N", "Ga", "Ga", "Zr", "Ga", "Ga", "Ga", "Ga", "N", "N", "N", "N", "N", "Ga", "N", "N", "N", "Ga", "Ga", "Ga", "Ga", "N", "Ga", "Ga", "Ga", "N", "N", "N", "N", "N", "N", "N", "Ga", "Ga", "Ga", "Ga", "Ga", "N", "Ga", "N", "Ga", "N", "Ga", "N", "Ga", "N", "Ga", "N", "Ga", "N", "Ga", "N", "Ga", "N", "Ga", "N", "Ga", "N", "Ga", "N", "Ga", "N", "Ga", "N", "Ga", "N", "Ga", "N", "Ga", "N", "Ga", "N", "Ga", "N", "Ga", "N", "Ga", "N", "Ga", "N", "Ga", "N", "Ga", "N", "Ga", "N", "Ga", "N", "Ga", "N", "Ga", "N", "Ga", "N", "Ga", "N", "Ga", "N", "Ga", "N", "Ga", "Ga", "N", "N", "Ga", "Ga", "N", "N", "N", "N", "Ga", "Ga", "Ga", "Ga", "N", "N", "N", "N", "Ga", "Ga", "Ga", "Ga", "N", "N", "Zr", "Zr", "Zr", "Zr", "Zr", "Zr", "Os", "Os", "Os", "Os", "Os", "Os", "Zr", "Zr", "Zr", "Zr", "Zr", "Zr", "Os", "Os", "Os", "Os", "Os", "Os", "Zr", "Zr", "Zr", "Zr", "Zr", "Zr", "Os", "Os", "Os", "Os", "Os", "Os"], "cartesian_positions_angstrom": [[3.191, 8.138, -17.262], [3.191, 4.653, -17.036], [3.192, 1.24, -17.06], [0.004, 1.247, -17.044], [0.001, 4.638, -17.014], [0.002, 8.13, -16.907], [1.576, 6.284, -15.5], [4.801, 6.288, -15.496], [1.569, 9.994, -15.499], [4.813, 9.99, -15.496], [1.616, 2.926, -15.352], [4.766, 2.925, -15.35], [3.182, 8.122, -14.391], [0.022, 1.408, -13.704], [3.189, 4.707, -13.665], [0.001, 4.571, -13.667], [3.206, 1.036, -13.645], [6.355, 9.193, -13.159], [4.973, 6.852, -12.845], [1.396, 6.855, -12.844], [1.616, 0.221, -12.1], [4.788, 5.062, -12.1], [1.59, 5.064, -12.1], [4.759, 0.223, -12.097], [4.711, 2.926, -11.921], [1.675, 2.928, -11.918], [3.176, 8.97, -11.644], [4.784, 5.146, -10.153], [1.593, 5.147, -10.153], [1.534, 0.116, -10.116], [4.84, 0.111, -10.116], [4.699, 8.491, -10.102], [1.675, 8.491, -10.099], [4.778, 3.198, -9.988], [1.601, 3.2, -9.985], [-0.0, 5.861, -9.277], [6.375, 7.829, -9.322], [3.189, 5.819, -9.238], [3.188, 0.658, -9.2], [6.375, 0.669, -9.157], [0.001, 2.613, -9.134], [3.19, 2.589, -9.121], [3.189, 7.755, -9.09], [-0.0, 5.216, -7.396], [6.377, 8.412, -7.402], [3.188, 10.384, -7.362], [3.189, 5.184, -7.368], [-0.001, 10.36, -7.337], [0.0, 3.258, -7.312], [3.189, 3.24, -7.298], [3.188, 8.433, -7.299], [4.785, 5.838, -6.459], [1.591, 5.837, -6.459], [4.784, 0.64, -6.44], [1.592, 0.639, -6.44], [1.576, 7.79, -6.437], [4.8, 7.791, -6.437], [4.788, 2.601, -6.413], [1.59, 2.6, -6.413], [4.782, 0.0, -4.598], [4.788, 8.433, -4.598], [4.784, 5.198, -4.607], [4.783, 3.244, -4.583], [1.595, -0.0, -4.597], [1.589, 8.433, -4.598], [1.593, 5.198, -4.607], [1.593, 3.243, -4.584], [3.188, 7.792, -3.682], [3.188, 5.836, -3.682], [3.188, 2.599, -3.682], [3.188, 0.642, -3.682], [6.377, 7.792, -3.682], [6.377, 5.836, -3.682], [6.377, 2.599, -3.682], [6.377, 0.642, -3.682], [6.377, 0.002, -1.841], [6.377, 8.433, -1.841], [6.377, 5.196, -1.841], [6.377, 3.239, -1.841], [3.188, 0.002, -1.841], [3.188, 8.433, -1.841], [3.188, 5.196, -1.841], [3.188, 3.239, -1.841], [4.783, 7.792, -0.92], [4.783, 5.836, -0.92], [4.783, 2.599, -0.92], [4.783, 0.642, -0.92], [1.594, 7.792, -0.92], [1.594, 5.836, -0.92], [1.594, 2.599, -0.92], [1.594, 0.642, -0.92], [1.594, 0.002, 0.92], [1.594, 8.433, 0.92], [1.594, 5.196, 0.92], [1.594, 3.239, 0.92], [4.783, 0.002, 0.92], [4.783, 8.433, 0.92], [4.783, 5.196, 0.92], [4.783, 3.239, 0.92], [6.377, 7.792, 1.841], [6.377, 5.836, 1.841], [6.377, 2.599, 1.841], [6.377, 0.642, 1.841], [3.188, 7.792, 1.841], [3.188, 5.836, 1.841], [3.188, 2.599, 1.841], [3.188, 0.642, 1.841], [3.188, 0.002, 3.682], [3.188, 8.433, 3.682], [3.188, 5.196, 3.682], [3.188, 3.239, 3.682], [6.377, 0.002, 3.682], [6.377, 8.433, 3.682], [6.377, 5.196, 3.682], [6.377, 3.239, 3.682], [1.608, 7.8, 4.599], [1.592, 5.85, 4.59], [1.594, 2.578, 4.579], [1.594, 0.624, 4.601], [4.768, 7.8, 4.6], [4.784, 5.85, 4.591], [4.783, 2.578, 4.579], [4.783, 0.624, 4.6], [4.763, 5.198, 6.427], [1.614, 5.197, 6.426], [4.786, 3.267, 6.394], [1.591, 3.267, 6.394], [1.595, 10.388, 6.478], [4.782, 10.387, 6.476], [4.762, 8.414, 6.493], [1.612, 8.415, 6.49], [3.19, 0.713, 7.274], [6.377, 0.694, 7.298], [-0.001, 7.671, 7.134], [3.184, 7.769, 7.628], [3.189, 2.642, 7.271], [6.377, 2.63, 7.265], [6.377, 5.79, 7.364], [3.188, 5.754, 7.364], [3.19, 2.956, 9.206], [0.0, 2.955, 9.204], [3.202, 0.754, 9.252], [-0.009, 0.812, 9.287], [0.003, 5.001, 9.251], [3.187, 5.007, 9.222], [0.003, 8.087, 10.758], [3.193, 8.09, 10.967], [1.6, 2.925, 10.734], [4.778, 2.941, 10.739], [4.778, 9.648, 11.031], [1.605, 9.646, 11.012], [4.779, 6.542, 11.052], [1.602, 6.542, 11.051], [3.192, 1.159, 12.549], [6.376, 1.168, 12.556], [6.378, 4.678, 12.579], [3.191, 4.68, 12.575], [3.192, 8.091, 13.003], [6.379, 8.095, 12.911], [1.597, 2.906, 14.114], [4.785, 2.904, 14.122], [1.595, 9.886, 14.264], [4.787, 9.873, 14.31], [4.788, 6.326, 14.316], [1.594, 6.332, 14.313], [3.193, 4.592, 15.876], [3.194, 1.219, 15.868], [3.197, 8.101, 15.971], [6.378, 4.587, 15.88], [6.377, 1.221, 15.875], [6.375, 8.101, 15.945], [1.597, 2.907, 17.454], [1.598, 9.833, 17.43], [1.598, 6.367, 17.508], [4.786, 2.909, 17.466], [4.785, 9.829, 17.55], [4.786, 6.358, 17.519], [3.194, 4.627, 19.12], [3.2, 1.196, 19.102], [3.204, 8.077, 19.137], [6.38, 4.626, 19.121], [6.372, 1.197, 19.104], [6.368, 8.077, 19.13]]}}], "notes_on_the_results": {"notes": ["in cell 1 one or more of the contact's atoms have at least four N neighbours, as in their nitride, which the mixed layer's thickness can miss; the barrier is that of this reacted interface", "the search could add or remove atoms at the chemical potentials given, as if from a reservoir, and the interface energy includes what that gained; had the two crystals been their only source, with pure elements left over, the same cells would give 1.57 J/m², or less if those elements reacted in turn"]}, "run_times": ["structure search with the learned potential PET-MAD (183 atoms): 971 s on 16 vCPUs (AMD EPYC).", "r²SCAN relaxation in our DFT code (183 atoms): 1,632 s on 16 vCPUs (Intel Xeon).", "r²SCAN single point in our DFT code (183 atoms): 2,469 s on 16 vCPUs (Intel Xeon)."]}